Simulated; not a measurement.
{"formula": "C6H6N4O8", "space_group": "P-1", "property": "refractive index and optical absorption", "method": {"name": "r²SCAN+rVV10 by independent particles, moved to HSE06's gap, without excitons, local fields, phonons or spin–orbit coupling", "program": "dft", "known_error": "In our tests on three crystals of molecules or rare-gas atoms the refractive index was 6 to 9% too high, partly because their relaxed cells are denser than the measured ones."}, "notes": ["Local fields, which are strong in a molecule or a molecular ion, would lower the index most along its bonds, and can halve the birefringence, though they hardly changed a carbonate's.", "The onsets rest on HSE06's gap, which is too narrow in such crystals, and leave out excitons, which lower a real edge and so take back much of that error, or reverse it. In our two tests, that gap lay 0.3 and 0.4 eV above the measured edge of absorption.", "Coordinates of k are in the reciprocal axes of the conventional cell.", "The remaining notes are on the crystal's structure and ground state.", "In a crystal of molecules, the gap in r²SCAN+rVV10 was typically 35 to 45% narrower than by G₀W₀ in our tests."], "structure": {"cell": {"a": 6.715, "b": 7.595, "c": 8.58, "alpha": 81.52, "beta": 75.09, "gamma": 79.06}, "sites": [["C", "2i", 0.0466, 0.2728, 0.3494], ["C", "2i", 0.078, 0.54, 0.6991], ["C", "2i", 0.1634, 0.8785, 0.7687], ["C", "2i", 0.268, 0.6776, 0.4752], ["C", "2i", 0.2876, 0.6932, 0.8179], ["C", "2i", 0.4028, 0.7759, 0.5513], ["H", "2i", -0.0149, 0.432, 0.7279], ["H", "2i", 0.1476, 0.977, 0.852], ["H", "2i", 0.2076, 0.2788, 0.3464], ["H", "2i", 0.3394, 0.6907, 0.9279], ["H", "2i", 0.3406, 0.6615, 0.3481], ["H", "2i", 0.4589, 0.1904, 0.5378], ["O", "2i", 0.0629, 0.7725, 0.4886], ["O", "2i", 0.182, 0.8884, 0.1346], ["O", "2i", 0.1991, 0.2514, 0.8766], ["O", "2i", 0.2391, 0.5055, 0.5588], ["O", "2i", 0.2856, 0.9347, 0.6151], ["O", "2i", 0.325, 0.3944, 0.021], ["O", "2i", 0.364, 0.0143, 0.2493], ["O", "2i", 0.463, 0.6679, 0.6862], ["N", "2i", 0.0406, 0.1463, 0.2413], ["N", "2i", 0.1594, 0.553, 0.8376], ["N", "2i", 0.2056, 0.0065, 0.208], ["N", "2i", 0.2362, 0.3874, 0.9151]], "relaxed_in": "r²SCAN+rVV10", "starting_structure": "a measured one from the Crystallography Open Database"}, "values": {"refractive_index_at_long_wavelengths": 1.71, "electronic_permittivity": 2.91, "refractive_index_at_589_nm": 1.73, "refractive_index_at_589_nm_by_polarisation": {"at 50° from c": 1.65, "at 48° from a": 1.75, "at 42° from b": 1.79}, "birefringence_at_long_wavelengths": 0.135, "birefringence_at_589_nm": 0.144, "abbe_number": 39, "onset_of_direct_absorption_at_1_per_μm_eV": 4.63, "onset_above_band_gap_eV": 0.08, "onset_of_direct_absorption_at_10_per_μm_eV": 5.05, "direct_absorption_at_589_nm_per_μm": 0, "efficiency_of_an_ideal_solar_cell_0.5_μm_thick_by_direct_absorption_percent": 0.0}, "ground_state": {"method": "r²SCAN+rVV10", "program": "dft", "energy_above_hull_meV_per_atom": 562, "magnetic_order": "none"}, "notes_on_the_results": {"notes": ["Every transition is moved up by 1.27 eV, which makes the least direct gap 4.63 eV, as in HSE06. The band gap in HSE06 is 4.55 eV, and without phonons nothing is absorbed between the two.", "The transition across r²SCAN+rVV10's least direct gap, at the zone-boundary point k = (0, 0.5, 0), is weak: its Kane energy 2|p|²/m is 0.10 eV, as a mean over polarisations. The first transition at that point whose mean Kane energy is 1 eV or more lies 2.04 eV higher.", "Some polarisation reaches 1 per μm at 4.63 eV, and at 4.98 eV all of them do, a spread of 0.35 eV. The first polarisation lies nearly perpendicular to the ab plane and the last at 24° from a, 73° apart.", "Up to 12 eV, the mean ε₂, smoothed by 0.1 eV, has peaks of 1.8 at 5.4 eV, 1.2 at 6.0 eV and 4.5 at 6.8 eV."]}, "run_times": {"this_property": ["HSE06 single point with band energies (48 atoms, 18 k-points, bands at 7 k-points): 25 s on 16 vCPUs (AMD EPYC).", "r²SCAN+rVV10 single point with independent-particle optics (48 atoms, 45 k-points, 205 bands, k·p interpolation between the k-points): 58 s on 16 vCPUs (Intel Xeon).", "r²SCAN+rVV10 single point with independent-particle optics (48 atoms, 45 k-points, 1 k-point for the optics, 65 empty bands): 44 s on 16 vCPUs (Intel Xeon).", "Together these used 34 vCPU-minutes."]}}